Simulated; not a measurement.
{"formula": "K4RhO5", "space_group": "I4", "property": "relaxed structure and formation energy", "method": {"name": "r²SCAN", "program": "dft", "known_error": "On oxides and halides in our tests, it missed measured formation enthalpies by 0.07 eV per atom and volumes by 1% on average. Its competing phases and elements may have used any of our builds. Put on one zero, their energies agreed within 0.13 meV per atom in nine of ten, but about one magnetic run in fifty ended in another state."}, "notes": ["A learned potential took the relaxation's first steps, and DFT finished it. No distortion of lower symmetry was looked for, except any that an order of spins or orbitals brings, so the crystal may be unstable against one.", "The hull is built from a list of measured and predicted phases of these elements, in the same method. Most of those were relaxed by a learned potential and then loosely by DFT, which in a few left the potential's cell as it was.", "In our tests the cohesive energies of 22 transition metals missed by 0.4 eV per atom on average, and a compound carries its elements' errors in proportion.", "A label such as O1 counts that element's sites, in the structure's order.", "The formation energy is relative to bcc K, fcc Rh and O₂ molecules.", "Our list of phases has no other structure of this formula, so none was compared.", "Its gap is called direct or indirect in the zone of the magnetic cell, which is twice as large as the crystal's primitive cell and folds its bands.", "The calculation leaves out spin–orbit coupling, which is strong on Rh, and can change or remove the moments, and with them the order and any gap.", "r²SCAN can choose the wrong magnetic order, or give one to a crystal that really has none."], "caution": "Some of these results are doubtful; see the notes after them.", "values": {"formation_energy_eV_per_atom": -1.259, "energy_above_hull_meV_per_atom": 10, "cohesive_energy_eV_per_atom": 3.56, "band_gap_eV": 1.13, "gap_is_direct": false, "least_direct_gap_eV": 1.15, "density_g_per_cm3": 3.26, "volume_Å3_per_atom": 17.29, "magnetic_order": "antiferromagnetic", "kind_of_order_is_decided_in_this_method": true, "net_moment_μB_per_formula_unit": 0.0, "dimensions_of_bonding": 3, "is_polar": true, "nearest_neighbours_Å": {"Rh–O": 1.83, "K–O": 2.59}, "neighbours": {"K": "6 O (5 at 2.59 to 2.79 and 1 at 3.17 Å)", "Rh": "5 O (1 at 1.83 and 4 at 1.91 Å) [RhO₅ square pyramid]", "O1": "1 Rh at 1.83 Å and 4 K at 2.59 Å", "O2": "1 Rh at 1.91 Å and 5 K (4 at 2.62 to 2.79 and 1 at 3.17 Å)"}, "shortest_distances_of_other_pairs_Å": {"K–Rh": 3.51, "K–K": 3.56}, "lowest_mixture_of_other_formulas": [{"formula": "K3RhO4", "space_group": "P-1", "share_of_atoms": 0.8, "formation_energy_eV_per_atom": -1.291, "structure_is_by_analogy": true}, {"formula": "K2O2", "space_group": "Cmce", "share_of_atoms": 0.2, "formation_energy_eV_per_atom": -1.18, "structure_is_from": "the Materials Project"}], "energy_above_that_mixture_meV_per_atom": 10}, "structure": {"cell": {"a": 8.018, "c": 5.378}, "sites": [["K", "8c", 0.0987, 0.2982, 0], ["Rh", "2a", 0, 0, 0.4532], ["O", "2a", 0, 0, 0.1123], ["O", "8c", 0.073, 0.2245, 0.5053]], "relaxed_in": "r²SCAN", "before_relaxation": {"source": "a calculated one from the Alexandria database", "space_group": "I4", "cell": {"a": 8.189, "c": 5.483}, "sites": [["K", "8c", 0.1059, 0.2949, 0], ["Rh", "2a", 0, 0, 0.4523], ["O", "2a", 0, 0, 0.1115], ["O", "8c", 0.0698, 0.2247, 0.5058]]}}, "notes_on_the_results": {"notes": ["The relaxed crystal is itself among the listed phases, one from Alexandria.", "Without a U, the gap in r²SCAN of a compound with moments on an open d shell can be several times too narrow."]}, "run_times": {"relaxation_and_ground_state": ["The learned potential PET-MAD, first guess at the structure, which DFT may not use (10 atoms): 11 s on 4 vCPUs (AMD EPYC).", "r²SCAN single point, 7 runs: from 6 s (10 atoms, 32 k-points, light settings) to 31 s (10 atoms, 256 k-points, spin-polarised) on 4 vCPUs (Intel Xeon), summing to 1.7 min.", "r²SCAN single point (20 atoms, 128 k-points, spin-polarised): 10 s on 16 vCPUs (AMD EPYC).", "r²SCAN relaxation (10 atoms, 96 k-points, spin-polarised, 6 steps): 9 s on 16 vCPUs (AMD EPYC).", "r²SCAN single point with band energies, 2 runs (20 atoms, 128 k-points, spin-polarised): 19 s (bands at 42 k-points) and 29 s (bands at 40 k-points) on 16 vCPUs.", "Together these used 25 vCPU-minutes."]}}